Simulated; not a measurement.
{"formula": "Sb2AsS2", "space_group": "C2/m", "property": "Bader charges", "method": {"name": "r²SCAN+rVV10, with Bader's analysis of the density", "program": "our DFT code", "known_error": "In our tests on over 100 crystals, our DFT code's and VASP's mean charges of an element differed by 0.01 e in the median, and by about 0.3 e at most, in perchlorates, where our DFT code's match a calculation with all the electrons."}, "notes": ["Sites are numbered by element in the order of the structure's list, and are given only where an element's atoms differ by 0.05 e or more.", "A Bader charge is not an oxidation state: in a salt it's usually smaller, and in an alloy it also counts how the atoms share the space.", "Our own script averages the atoms' charges, and gives any maximum of the density on a bond between two like atoms of a non-metal or metalloid to those atoms.", "The values leave out spin–orbit coupling."], "caution": "The crystal's structure or ground state is in some doubt; see the notes after the results.", "structure": {"cell": {"a": 10.886, "b": 3.95, "c": 12.747, "beta": 116.44}, "sites": [["Sb", "4i", 0.0499, 0, 0.3301], ["Sb", "4i", 0.1909, 0, 0.1011], ["As", "4i", 0.3949, 0, 0.5117], ["S", "4i", 0.2037, 0, 0.7369], ["S", "4i", 0.3996, 0, 0.0747]], "relaxed_in": "r²SCAN+rVV10", "starting_structure": "a measured one from the Crystallography Open Database"}, "values": {"mean_charges_e": {"Sb": 0.99, "As": -0.25, "S": -0.87}, "charges_of_unlike_sites_e": {"Sb1": 0.73, "Sb2": 1.26}, "mean_basin_volumes_Å3": {"Sb": 23.5, "As": 25.0, "S": 25.4}}, "ground_state": {"method": "r²SCAN+rVV10", "program": "our DFT code", "energy_above_hull_meV_per_atom": 0, "magnetic_order": "none"}, "notes_on_the_results": {"notes": ["The remaining notes are on the crystal's structure and ground state.", "In r²SCAN+rVV10, a gap as narrow as this crystal's is often half the real one, or less."]}, "run_times": {"this_property": ["Our DFT code, r²SCAN+rVV10 single point with Bader charges (10 atoms, 180 k-points): 7 s on 16 vCPUs (AMD EPYC)."]}}